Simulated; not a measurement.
{"material": "amorphous SiO₂/largely crystalline HfO₂ with an oxide layer of 75% Zr and 25% Pb", "family": "dipole layers between amorphous silica and largely crystalline hafnia", "design": {"dopant": "Zr", "codopant": "Pb", "share": 25}, "added_cations_1e14_per_cm2": {"Pb": 1.81, "Zr": 5.44}, "method": "Learned potentials made this structure. NEP89 quenched the two films, and PET-MAD relaxed them, and then, with every mass set to 25 u, melted the middle of the stack at 5000 K, held it at 3200 K for 4.5 ps, cooled it to 1400 K in 9 ps and then to 100 K, and relaxed it. r²SCAN at 500 eV (PAW, Γ point, dipole correction) then relaxed it for up to 12 steps, towards 0.12 eV/Å. Atoms tagged 0 stayed where the potentials put them, and those tagged 2 moved as one body. The undoped stacks' and crystalline oxides' values were calculated beforehand in the DFT code, with the same PAW files. A threshold shift is the vacuum step of a blank, which is the same stack with a layer of HfO₂, less this stack's.", "check_against_measurements": "This method missed its check: for six elements, differences between mean shifts were 0.32 V off, where 0.25 was allowed and predicting no change gives 0.44. That supports a large change's direction, and not its size. The other quantities are unchecked. No measured shift was compared for Pb. No measured shift was compared for Zr.", "limits": "There is no silicon channel, gate metal or fixed charge, and the layer was put at the interface by hand. The potentials have no explicit long-range electrostatics. PET-MAD's energies favour large dipoles more than r²SCAN's do, so it probably exaggerates differences between layers. The slab's free faces can set its gap. The melt's height is fixed by an assumed volume for each oxide, which the added thickness mostly repeats.", "note": "This is one small glass. Its step scatters from glass to glass by 0.6 to 1.2 V, depending on the layer, so only the mean of many is a prediction. A state's shares are as the DFT code divides it among the atoms, and another division would give other shares.", "zero_of_the_shifts": "The blank only adds HfO₂ to HfO₂, which should shift nothing, yet its vacuum step lies 0.26 ± 0.05 V from that of the stack with no layer, for an unknown cause. So the zero of these shifts is unsure by about that much, and those from the blank were mostly more negative than the measured ones. This layer's mean shift is negative from the blank and positive from the stack with no layer, so the calculation doesn't show which way it moves a threshold.", "threshold_shift_of_all_cells_V": {"mean": -0.246, "standard_error": 0.059, "cells": 128, "mean_from_the_stack_with_no_layer": 0.019}, "r2SCAN": {"vacuum_step_hafnia_less_silica_eV": -2.325, "slab_gap_eV": 4.1, "highest_filled_state_shares": {"Si": 0.0, "O": 0.74, "Hf": 0.04, "Pb": 0.2, "Zr": 0.02}, "lowest_empty_state_shares": {"Si": 0.0, "O": 0.4, "Hf": 0.56, "Pb": 0.01, "Zr": 0.03}, "threshold_shift_V": 0.852, "largest_force_left_eV_per_angstrom": 0.058, "dopants": {"Pb": {"effective_coordination_number": 4.6, "oxygen_bond_angstrom": 2.434, "share_of_its_oxygens_on_Si": 0.12, "share_of_its_oxygens_on_Hf": 0.88}, "Zr": {"effective_coordination_number": 4.58, "oxygen_bond_angstrom": 2.038, "share_of_its_oxygens_on_Si": 0.42, "share_of_its_oxygens_on_Hf": 0.54}}, "Si_O_Si_bridges": 42, "oxygens_on_one_Si": 12, "O_O_bonds": 0}, "structure_from_the_learned_potentials": {"cell_angstrom": [10.5, 10.5, 29.0], "elements": "Si Si O O O O O Si O O Si O O O Si O O O Si O O Si Si O O O O Si O O O O Si O Si O Si O Si O O O O O Si O Si Si Si O O Si Si O O O O O O Si O O O O O Si O Si Si O Si O O O O Hf O Hf Hf Hf O O O O O O Hf Hf Hf O O O Hf Hf Hf O O O O O Hf O O O O Hf Hf O O Hf O Hf O O O Hf Hf O O O Hf Hf O O Hf O Hf Hf O Hf O Hf O O O O O O O O O O O O Pb O Zr O O O O O Zr Zr O O O Zr O O Pb O O Zr O Zr", "tags": "0001110101000000110010010001101100011110110111111000000001011011000101102221221221121121121221121121222211112222121212121211112221221111111122221111111111111111111111", "positions_angstrom": [[7.484, 8.54, 6.012], [7.099, 0.85, 6.001], [1.597, 6.34, 5.67], [5.458, 10.389, 11.696], [4.024, 1.236, 9.85], [9.74, 1.967, 14.949], [4.735, 9.194, 8.679], [1.525, 7.903, 10.799], [6.748, 2.186, 5.134], [0.18, 0.636, 10.816], [2.865, 2.581, 6.137], [6.34, 3.605, 7.245], [8.898, 7.745, 6.059], [1.711, 3.65, 5.7], [1.023, 4.974, 6.312], [5.766, 0.5, 6.9], [2.662, 5.655, 13.754], [8.44, 5.142, 12.138], [5.43, 6.338, 5.776], [4.28, 2.982, 5.497], [6.041, 2.457, 10.945], [6.027, 9.98, 8.151], [9.657, 0.68, 7.831], [9.944, 3.067, 11.221], [5.428, 6.012, 7.391], [2.886, 7.628, 7.627], [1.308, 4.886, 7.914], [3.508, 5.944, 15.092], [1.651, 6.503, 10.004], [9.919, 5.189, 6.12], [6.529, 0.378, 9.391], [0.498, 5.285, 12.342], [6.574, 5.019, 8.028], [10.076, 2.051, 8.625], [5.82, 3.424, 5.704], [1.749, 2.61, 10.019], [5.502, 0.984, 10.515], [5.457, 4.789, 12.031], [1.28, 6.335, 13.27], [6.456, 7.503, 5.346], [1.551, 10.12, 15.48], [9.94, 5.185, 9.895], [7.07, 8.876, 7.56], [1.77, 7.653, 12.393], [5.49, 3.971, 10.655], [6.47, 4.759, 9.602], [9.792, 4.674, 11.43], [8.788, 3.214, 15.344], [9.706, 9.871, 10.507], [3.097, 2.569, 7.737], [2.08, 8.963, 5.541], [1.762, 10.338, 6.371], [2.645, 7.499, 6.022], [8.332, 1.097, 7.021], [2.472, 10.2, 7.815], [7.482, 9.965, 5.2], [10.321, 6.966, 8.07], [0.039, 8.497, 10.677], [4.007, 6.961, 5.333], [0.583, 5.864, 8.993], [7.503, 3.955, 14.605], [2.395, 1.121, 5.616], [9.347, 10.025, 8.924], [4.047, 3.838, 9.903], [0.201, 0.15, 6.7], [9.241, 6.435, 6.949], [7.943, 5.784, 7.64], [0.222, 2.119, 10.157], [3.154, 8.936, 8.549], [8.474, 9.814, 11.534], [3.214, 2.56, 9.348], [5.884, 4.93, 5.048], [5.655, 4.138, 21.935], [5.658, 7.638, 21.929], [8.183, 0.644, 22.13], [0.292, 7.574, 19.802], [8.18, 7.642, 22.126], [4.399, 0.638, 23.513], [7.962, 9.526, 18.468], [9.648, 4.14, 23.525], [2.929, 7.635, 22.12], [4.379, 7.28, 17.993], [6.739, 0.071, 14.143], [0.408, 0.651, 21.931], [3.982, 4.206, 18.154], [1.597, 5.891, 20.298], [4.4, 4.136, 23.518], [8.086, 2.359, 18.65], [6.048, 7.754, 16.192], [5.689, 2.39, 23.892], [9.368, 0.715, 17.997], [0.404, 4.138, 21.942], [9.649, 7.641, 23.514], [7.95, 5.795, 18.444], [0.057, 4.178, 19.888], [3.249, 2.384, 23.947], [9.588, 9.226, 19.594], [6.761, 2.382, 20.301], [0.44, 9.393, 23.876], [7.816, 2.465, 16.515], [1.817, 9.389, 22.408], [0.406, 7.637, 21.931], [2.933, 0.641, 22.122], [3.25, 9.386, 23.934], [9.505, 6.003, 20.016], [0.244, 0.543, 19.78], [5.308, 4.064, 19.811], [6.761, 5.789, 20.182], [8.499, 5.896, 23.946], [9.652, 0.642, 23.516], [5.659, 0.648, 21.933], [1.813, 2.388, 22.421], [9.445, 6.861, 17.526], [5.688, 9.389, 23.88], [4.261, 5.867, 20.104], [7.065, 5.89, 22.418], [5.426, 0.586, 19.913], [8.18, 4.141, 22.138], [6.786, 5.904, 16.716], [3.25, 5.891, 23.944], [5.416, 7.592, 19.794], [7.067, 9.393, 22.417], [1.549, 2.518, 20.178], [4.91, 9.682, 16.184], [6.373, 0.544, 15.959], [4.231, 2.147, 19.536], [4.397, 7.635, 23.508], [1.812, 5.885, 22.42], [8.501, 9.392, 23.944], [2.891, 5.905, 18.549], [0.439, 5.893, 23.892], [7.065, 2.392, 22.423], [4.385, 9.41, 19.667], [2.616, 8.846, 10.079], [6.623, 7.452, 11.833], [5.17, 2.144, 16.109], [1.91, 2.456, 16.394], [6.755, 7.548, 14.366], [6.883, 9.489, 20.286], [1.476, 9.37, 20.3], [8.501, 2.391, 23.952], [5.688, 5.89, 23.885], [0.441, 2.388, 23.895], [2.929, 4.137, 22.136], [2.942, 9.243, 17.766], [9.112, 4.093, 18.411], [2.534, 2.683, 18.284], [9.541, 2.268, 20.072], [4.076, 7.478, 15.188], [1.302, 4.396, 18.266], [6.606, 3.926, 18.276], [4.817, 5.007, 15.041], [6.888, 9.291, 12.567], [0.562, 1.079, 16.251], [1.432, 7.332, 18.128], [7.482, 9.298, 16.527], [9.785, 4.405, 15.827], [0.343, 5.951, 16.42], [1.486, 0.792, 18.229], [6.944, 7.737, 18.446], [3.38, 9.535, 14.296], [6.686, 0.68, 18.276], [0.472, 6.781, 14.61], [6.813, 5.893, 12.962], [2.506, 5.728, 16.37], [6.054, 3.912, 16.159]]}, "structure_after_r2SCAN": {"cell_angstrom": [10.5, 10.5, 29.0], "elements": "Si Si O O O O O Si O O Si O O O Si O O O Si O O Si Si O O O O Si O O O O Si O Si O Si O Si O O O O O Si O Si Si Si O O Si Si O O O O O O Si O O O O O Si O Si Si O Si O O O O Hf O Hf Hf Hf O O O O O O Hf Hf Hf O O O Hf Hf Hf O O O O O Hf O O O O Hf Hf O O Hf O Hf O O O Hf Hf O O O Hf Hf O O Hf O Hf Hf O Hf O Hf O O O O O O O O O O O O Pb O Zr O O O O O Zr Zr O O O Zr O O Pb O O Zr O Zr", "tags": "0001110101000000110010010001101100011110110111111000000001011011000101102221221221121121121221121121222211112222121212121211112221221111111122221111111111111111111111", "positions_angstrom": [[7.484, 8.54, 6.012], [7.099, 0.85, 6.001], [1.597, 6.34, 5.67], [5.46, 10.397, 11.703], [4.013, 1.23, 9.859], [10.041, 1.726, 14.758], [4.735, 9.194, 8.679], [1.575, 7.872, 10.796], [6.748, 2.186, 5.134], [0.252, 0.616, 10.788], [2.865, 2.581, 6.137], [6.34, 3.605, 7.245], [8.898, 7.745, 6.059], [1.711, 3.65, 5.7], [1.023, 4.974, 6.312], [5.766, 0.5, 6.9], [2.872, 5.496, 13.576], [8.516, 5.168, 12.104], [5.43, 6.338, 5.776], [4.28, 2.982, 5.497], [6.041, 2.451, 10.937], [6.027, 9.98, 8.151], [9.657, 0.68, 7.831], [9.946, 3.027, 11.222], [5.428, 6.012, 7.391], [2.886, 7.628, 7.627], [1.308, 4.886, 7.914], [3.745, 5.758, 14.908], [1.671, 6.489, 9.985], [9.919, 5.189, 6.12], [6.53, 0.369, 9.399], [0.596, 5.192, 12.298], [6.574, 5.019, 8.028], [10.076, 2.051, 8.625], [5.82, 3.424, 5.704], [1.757, 2.628, 10.02], [5.495, 0.984, 10.507], [5.444, 4.795, 11.978], [1.46, 6.192, 13.198], [6.456, 7.503, 5.346], [1.819, 9.856, 15.327], [9.971, 5.156, 9.882], [7.07, 8.876, 7.56], [1.882, 7.568, 12.375], [5.492, 3.955, 10.618], [6.494, 4.748, 9.6], [9.848, 4.636, 11.406], [9.072, 2.954, 15.16], [9.779, 9.854, 10.478], [3.097, 2.569, 7.737], [2.08, 8.963, 5.541], [1.762, 10.338, 6.371], [2.645, 7.499, 6.022], [8.332, 1.097, 7.021], [2.472, 10.2, 7.815], [7.482, 9.965, 5.2], [10.321, 6.966, 8.07], [0.092, 8.479, 10.724], [4.007, 6.961, 5.333], [0.591, 5.862, 8.979], [7.769, 3.639, 14.426], [2.395, 1.121, 5.616], [9.389, 10.001, 8.91], [4.055, 3.835, 9.87], [0.201, 0.15, 6.7], [9.241, 6.435, 6.949], [7.943, 5.784, 7.64], [0.241, 2.106, 10.143], [3.154, 8.936, 8.549], [8.528, 9.821, 11.477], [3.215, 2.556, 9.338], [5.884, 4.93, 5.048], [5.955, 3.897, 21.732], [5.957, 7.398, 21.725], [8.482, 0.404, 21.926], [0.554, 7.312, 19.582], [8.48, 7.402, 21.923], [4.698, 0.398, 23.309], [8.259, 9.29, 18.273], [9.948, 3.9, 23.321], [3.228, 7.394, 21.916], [4.694, 7.046, 17.775], [6.99, 0.033, 14.032], [0.708, 0.41, 21.728], [4.267, 3.982, 17.992], [1.898, 5.65, 20.095], [4.7, 3.896, 23.315], [8.388, 2.136, 18.46], [6.252, 7.576, 16.052], [5.988, 2.15, 23.689], [9.665, 0.468, 17.809], [0.704, 3.898, 21.738], [9.948, 7.401, 23.31], [8.233, 5.572, 18.268], [0.359, 3.928, 19.694], [3.549, 2.144, 23.744], [9.884, 8.984, 19.401], [7.056, 2.161, 20.101], [0.74, 9.152, 23.672], [8.126, 2.218, 16.358], [2.117, 9.148, 22.205], [0.706, 7.396, 21.728], [3.232, 0.401, 21.919], [3.55, 9.146, 23.73], [9.797, 5.739, 19.877], [0.55, 0.285, 19.578], [5.608, 3.83, 19.606], [7.059, 5.549, 19.994], [8.799, 5.656, 23.743], [9.952, 0.402, 23.313], [5.959, 0.408, 21.73], [2.112, 2.148, 22.218], [9.779, 6.673, 17.472], [5.988, 9.149, 23.677], [4.563, 5.651, 19.921], [7.364, 5.65, 22.214], [5.716, 0.35, 19.718], [8.48, 3.901, 21.935], [7.132, 5.729, 16.49], [3.55, 5.651, 23.741], [5.701, 7.372, 19.604], [7.367, 9.152, 22.213], [1.865, 2.295, 19.972], [5.136, 9.508, 16.023], [6.591, 0.383, 15.854], [4.537, 1.904, 19.325], [4.697, 7.395, 23.304], [2.112, 5.645, 22.217], [8.801, 9.151, 23.741], [3.201, 5.676, 18.365], [0.739, 5.652, 23.689], [7.364, 2.152, 22.22], [4.687, 9.176, 19.467], [2.64, 8.841, 10.087], [6.647, 7.47, 11.613], [5.438, 2.008, 16.042], [2.193, 2.211, 16.194], [6.854, 7.532, 14.168], [7.191, 9.266, 20.089], [1.769, 9.123, 20.094], [8.8, 2.15, 23.748], [5.988, 5.649, 23.681], [0.74, 2.148, 23.692], [3.229, 3.897, 21.932], [3.193, 9.019, 17.528], [9.406, 3.869, 18.238], [2.844, 2.45, 18.06], [9.847, 2.022, 19.875], [4.249, 7.311, 15.034], [1.579, 4.168, 18.051], [6.904, 3.734, 18.068], [5.111, 4.898, 14.846], [6.945, 9.278, 12.458], [0.83, 0.835, 16.063], [1.741, 7.087, 17.927], [7.696, 9.08, 16.354], [10.034, 4.172, 15.661], [0.634, 5.672, 16.34], [1.786, 0.557, 18.032], [7.234, 7.503, 18.28], [3.563, 9.322, 14.042], [6.99, 0.454, 18.098], [0.736, 6.6, 14.591], [6.839, 5.949, 12.758], [2.792, 5.452, 16.196], [6.368, 3.752, 15.926]]}, "run_times": ["melt and quench of 2 cells with the learned potential PET-MAD, 64 runs (166 atoms): 2,293 to 5,320 s each on 4 vCPUs (AMD EPYC, Intel Xeon).", "r²SCAN relaxation, 128 runs (166 atoms): 128 to 1,080 s each on 16 vCPUs (AMD EPYC, Intel Xeon).", "HSE06 single point, 4 runs (166 atoms): 468 to 737 s each on 16 vCPUs (AMD EPYC, Intel Xeon)."]}